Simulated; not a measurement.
{"formula": "Sr2CdRuO6", "space_group": "C2/m", "property": "band gap", "method": {"name": "HSE06, without phonons or spin–orbit coupling", "program": "dft", "known_error": "In our one test on a magnet of a 4d or 5d metal HSE06's gap was about 2 eV wider than the measured one, and in 44 magnetic insulators of 3d metals it missed by 0.7 eV on average."}, "notes": ["The least direct gap is taken within one spin.", "Coordinates of k are in the reciprocal axes of the conventional cell.", "The remaining notes are on the crystal's structure and ground state.", "Without a U, r²SCAN can turn an insulating oxide or halide with moments into a metal.", "r²SCAN can give a metal moments that are too large, or that the real one lacks, and can choose the wrong order."], "caution": "Some of these results are doubtful; see the notes after them.", "values": {"band_gap_eV": 0.56, "gap_type": "indirect", "valence_top_at": "zone-boundary point k = (1, 0, 0)", "conduction_bottom_at": "zone-boundary point k = (0, 0, 0.5)", "least_direct_gap_eV": 0.8, "least_direct_gap_at": "zone-boundary point k = (1, 0, 0)"}, "structure": {"cell": {"a": 9.847, "b": 5.693, "c": 5.828, "beta": 124.69}, "sites": [["Sr", "4i", 0.2472, 0, 0.7364], ["Cd", "2a", 0, 0, 0], ["Ru", "2d", 0, 0.5, 0.5], ["O", "4i", 0.2744, 0, 0.1875], ["O", "8j", 0.0505, 0.2642, 0.3238]], "relaxed_in": "r²SCAN", "starting_structure": "a calculated one from the Alexandria database"}, "ground_state": {"method": "r²SCAN", "program": "dft", "energy_above_hull_meV_per_atom": 21, "band_gap_eV": 0.0, "magnetic_order": "ferromagnetic"}, "notes_on_the_results": {"notes": ["Both edges belong to the majority spin.", "HSE06 can hold up moments and open a false gap in a compound of a 4d or 5d metal that is really a metal, as many ruthenates and molybdates are.", "The structure was relaxed as a metal's, since r²SCAN leaves it no gap.", "The remaining notes are on the crystal's structure and ground state.", "The ground state leaves out spin–orbit coupling, which is strong on Ru, and can change or remove the moments, and with them the order and any gap."]}, "run_times": {"this_property": ["HSE06 single point with band energies, 3 runs (10 atoms, 5×5×5 k-mesh, spin-polarised): from 2.0 min to 2.3 min (both of those: bands at 15 k-points) on 16 vCPUs (Intel Xeon), summing to 6.5 min.", "PBEsol+U single point, 4 runs (10 atoms, 3×3×3 k-mesh, spin-polarised): 6 to 10 s each on 4 vCPUs (Intel Xeon), summing to 35 s.", "PBEsol+U search for the lowest filling of the orbitals (10 atoms, 3×3×3 k-mesh, spin-polarised, light settings): 80 s on 4 vCPUs (Intel Xeon).", "Together these used 1.9 vCPU-hours."]}}